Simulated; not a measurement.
{"series": "on hydroxylated bixbyite In₂O₃(111), with 3.4 bridging OH per nm²: a precursor of Al binds at O–H and loses Me as CH₄", "what_changes": "the rest of the precursor", "about": "These values are gathered from the members' own records, and the series may have further members that aren't given here. A pair of members is compared in the methods that have both. The methods disagree on it if two put it in opposite orders, each by more than any stated margin, and it's otherwise too close to tell if one is within that margin. Signs are counted likewise. A percentage is null where the mean size is within the margin. Agreement between methods doesn't show that they're right.", "quantities": [{"quantity": "the saddle's energy from the gas, in eV", "methods_and_checks": ["Plane-wave PAW DFT on slabs in VASP 6.6.1, with no zero-point terms. A learned potential proposed the structures, r²SCAN+rVV10 converged them, and any other method is a single point on those. This sort of step missed our check against measurements. Against 4 measured apparent activation energies, of silanes with silica's OH and of water with Al–CH₃, with zero-point terms added, r²SCAN+rVV10 was off by 0.27 eV on average (31% of their mean size), and too low in 2. On the same structures the error was 0.26 eV (30%) in HSE06-D3(BJ), 0.28 eV (33%) in rev-vdW-DF2, 0.48 eV (56%) in RPBE. Of 5 differences over 0.3 eV between those cases, r²SCAN+rVV10 had the right sign in 3, and was off by 0.45 eV (55%) on average. One reference was measured in supercritical CO₂, and one is our slope through two measured rates. No barrier of a metal precursor, or on a nitride, was checked. As a rough test of energies, one molecule's ligand exchanges in r²SCAN+rVV10 released this share of a whole cycle's measured heat, which includes the film's condensation: 72% for Al₂O₃. These checks, and any counts of repeated searches, are from calculations in our DFT code, another code. On our DFT code's structures for 81 cases, VASP's barriers and energies differed from that code's by a mean 0.016 eV in r²SCAN+rVV10 (1.4% of their mean size), by 0.009 eV or less in HSE06-D3(BJ) and RPBE (under 1%), and by 0.031 eV in rev-vdW-DF2 (3%). In the 38 quickest of 64 cases that were repeated whole, r²SCAN+rVV10's values differed by a median 0.013 eV (1%). But three of those searches ended with another path or site, and had values up to fourfold, or 1.5 eV, apart. RPBE has no dispersion term, so can put a state that dispersion binds, as it does a large adsorbed molecule, far too high. The methods' agreement is therefore also counted without it."], "members": [{"member": "AlMe₂(OiPr) monomer", "note": "Its own record lists a doubt. ", "r²SCAN+rVV10": -1.69, "HSE06-D3(BJ)": -1.77, "rev-vdW-DF2": -1.43, "RPBE": -0.01}, {"member": "AlMe₃ monomer", "note": "Its own record lists a doubt. Its barrier is out of a deeper well, in which a bond has already changed.", "r²SCAN+rVV10": -1.35, "HSE06-D3(BJ)": -1.28, "rev-vdW-DF2": -1.17, "RPBE": -0.12}], "agreement": {"margin": 0.03, "all methods but RPBE": {"on_each_member's_sign": {"agree": 2, "disagree": 0}, "on_each_pair's_order": {"agree": 1, "disagree": 0}}, "all methods": {"on_each_member's_sign": {"agree": 1, "disagree": 0, "too_close_to_tell": 1}, "on_each_pair's_order": {"agree": 0, "disagree": 1}}, "HSE06-D3(BJ) against r²SCAN+rVV10": {"on_each_member's_sign": {"agree": 2, "disagree": 0}, "on_each_pair's_order": {"agree": 1, "disagree": 0}, "mean_difference": -0.005, "mean_absolute_difference_as_percent_of_the_mean_size": 4.9, "mean_absolute_difference_in_changes_between_members_as_percent_of_their_mean_size": 44.1}, "rev-vdW-DF2 against r²SCAN+rVV10": {"on_each_member's_sign": {"agree": 2, "disagree": 0}, "on_each_pair's_order": {"agree": 1, "disagree": 0}, "mean_difference": 0.22, "mean_absolute_difference_as_percent_of_the_mean_size": 14.5, "mean_absolute_difference_in_changes_between_members_as_percent_of_their_mean_size": 23.5}, "RPBE against r²SCAN+rVV10": {"on_each_member's_sign": {"agree": 1, "disagree": 0, "too_close_to_tell": 1}, "on_each_pair's_order": {"agree": 0, "disagree": 1}, "mean_difference": 1.46, "mean_absolute_difference_as_percent_of_the_mean_size": 95.7, "mean_absolute_difference_in_changes_between_members_as_percent_of_their_mean_size": 132.4}}}, {"quantity": "the adsorption energy, in eV", "methods_and_checks": ["Plane-wave PAW DFT on slabs in VASP 6.6.1, with no zero-point terms. A learned potential proposed the structures, r²SCAN+rVV10 converged them, and any other method is a single point on those. This sort of step missed our check against measurements. Against 4 measured apparent activation energies, of silanes with silica's OH and of water with Al–CH₃, with zero-point terms added, r²SCAN+rVV10 was off by 0.27 eV on average (31% of their mean size), and too low in 2. On the same structures the error was 0.26 eV (30%) in HSE06-D3(BJ), 0.28 eV (33%) in rev-vdW-DF2, 0.48 eV (56%) in RPBE. Of 5 differences over 0.3 eV between those cases, r²SCAN+rVV10 had the right sign in 3, and was off by 0.45 eV (55%) on average. One reference was measured in supercritical CO₂, and one is our slope through two measured rates. No barrier of a metal precursor, or on a nitride, was checked. As a rough test of energies, one molecule's ligand exchanges in r²SCAN+rVV10 released this share of a whole cycle's measured heat, which includes the film's condensation: 72% for Al₂O₃. These checks, and any counts of repeated searches, are from calculations in our DFT code, another code. On our DFT code's structures for 81 cases, VASP's barriers and energies differed from that code's by a mean 0.016 eV in r²SCAN+rVV10 (1.4% of their mean size), by 0.009 eV or less in HSE06-D3(BJ) and RPBE (under 1%), and by 0.031 eV in rev-vdW-DF2 (3%). In the 38 quickest of 64 cases that were repeated whole, r²SCAN+rVV10's values differed by a median 0.013 eV (1%). But three of those searches ended with another path or site, and had values up to fourfold, or 1.5 eV, apart. RPBE has no dispersion term, so can put a state that dispersion binds, as it does a large adsorbed molecule, far too high. The methods' agreement is therefore also counted without it."], "members": [{"member": "AlMe₂(OiPr) monomer", "note": "Its own record lists a doubt.", "r²SCAN+rVV10": -3.09, "HSE06-D3(BJ)": -3.11, "rev-vdW-DF2": -2.6, "RPBE": -0.85}, {"member": "AlMe₃ monomer", "note": "Its own record lists a doubt. Its barrier is out of a deeper well, in which a bond has already changed.", "r²SCAN+rVV10": -2.21, "HSE06-D3(BJ)": -2.22, "rev-vdW-DF2": -1.8, "RPBE": -0.5}], "agreement": {"margin": 0.03, "all methods but RPBE": {"on_each_member's_sign": {"agree": 2, "disagree": 0}, "on_each_pair's_order": {"agree": 1, "disagree": 0}}, "all methods": {"on_each_member's_sign": {"agree": 2, "disagree": 0}, "on_each_pair's_order": {"agree": 1, "disagree": 0}}, "HSE06-D3(BJ) against r²SCAN+rVV10": {"on_each_member's_sign": {"agree": 2, "disagree": 0}, "on_each_pair's_order": {"agree": 1, "disagree": 0}, "mean_difference": -0.015, "mean_absolute_difference_as_percent_of_the_mean_size": 0.6, "mean_absolute_difference_in_changes_between_members_as_percent_of_their_mean_size": 1.1}, "rev-vdW-DF2 against r²SCAN+rVV10": {"on_each_member's_sign": {"agree": 2, "disagree": 0}, "on_each_pair's_order": {"agree": 1, "disagree": 0}, "mean_difference": 0.45, "mean_absolute_difference_as_percent_of_the_mean_size": 17.0, "mean_absolute_difference_in_changes_between_members_as_percent_of_their_mean_size": 9.1}, "RPBE against r²SCAN+rVV10": {"on_each_member's_sign": {"agree": 2, "disagree": 0}, "on_each_pair's_order": {"agree": 1, "disagree": 0}, "mean_difference": 1.97, "mean_absolute_difference_as_percent_of_the_mean_size": 74.5, "mean_absolute_difference_in_changes_between_members_as_percent_of_their_mean_size": 60.2}}}, {"quantity": "the reaction energy, in eV", "methods_and_checks": ["Plane-wave PAW DFT on slabs in VASP 6.6.1, with no zero-point terms. A learned potential proposed the structures, r²SCAN+rVV10 converged them, and any other method is a single point on those. This sort of step missed our check against measurements. Against 4 measured apparent activation energies, of silanes with silica's OH and of water with Al–CH₃, with zero-point terms added, r²SCAN+rVV10 was off by 0.27 eV on average (31% of their mean size), and too low in 2. On the same structures the error was 0.26 eV (30%) in HSE06-D3(BJ), 0.28 eV (33%) in rev-vdW-DF2, 0.48 eV (56%) in RPBE. Of 5 differences over 0.3 eV between those cases, r²SCAN+rVV10 had the right sign in 3, and was off by 0.45 eV (55%) on average. One reference was measured in supercritical CO₂, and one is our slope through two measured rates. No barrier of a metal precursor, or on a nitride, was checked. As a rough test of energies, one molecule's ligand exchanges in r²SCAN+rVV10 released this share of a whole cycle's measured heat, which includes the film's condensation: 72% for Al₂O₃. These checks, and any counts of repeated searches, are from calculations in our DFT code, another code. On our DFT code's structures for 81 cases, VASP's barriers and energies differed from that code's by a mean 0.016 eV in r²SCAN+rVV10 (1.4% of their mean size), by 0.009 eV or less in HSE06-D3(BJ) and RPBE (under 1%), and by 0.031 eV in rev-vdW-DF2 (3%). In the 38 quickest of 64 cases that were repeated whole, r²SCAN+rVV10's values differed by a median 0.013 eV (1%). But three of those searches ended with another path or site, and had values up to fourfold, or 1.5 eV, apart. RPBE has no dispersion term, so can put a state that dispersion binds, as it does a large adsorbed molecule, far too high. The methods' agreement is therefore also counted without it."], "members": [{"member": "AlMe₂(OiPr) monomer", "note": "Its own record lists a doubt.", "r²SCAN+rVV10": -3.63, "HSE06-D3(BJ)": -3.65, "rev-vdW-DF2": -3.23, "RPBE": -2.05}, {"member": "AlMe₃ monomer", "note": "Its own record lists a doubt. Its barrier is out of a deeper well, in which a bond has already changed.", "r²SCAN+rVV10": -3.17, "HSE06-D3(BJ)": -3.22, "rev-vdW-DF2": -2.95, "RPBE": -2.34}], "agreement": {"margin": 0.03, "all methods but RPBE": {"on_each_member's_sign": {"agree": 2, "disagree": 0}, "on_each_pair's_order": {"agree": 1, "disagree": 0}}, "all methods": {"on_each_member's_sign": {"agree": 2, "disagree": 0}, "on_each_pair's_order": {"agree": 0, "disagree": 1}}, "HSE06-D3(BJ) against r²SCAN+rVV10": {"on_each_member's_sign": {"agree": 2, "disagree": 0}, "on_each_pair's_order": {"agree": 1, "disagree": 0}, "mean_difference": -0.035, "mean_absolute_difference_as_percent_of_the_mean_size": 1.0, "mean_absolute_difference_in_changes_between_members_as_percent_of_their_mean_size": 6.5}, "rev-vdW-DF2 against r²SCAN+rVV10": {"on_each_member's_sign": {"agree": 2, "disagree": 0}, "on_each_pair's_order": {"agree": 1, "disagree": 0}, "mean_difference": 0.31, "mean_absolute_difference_as_percent_of_the_mean_size": 9.1, "mean_absolute_difference_in_changes_between_members_as_percent_of_their_mean_size": 39.1}, "RPBE against r²SCAN+rVV10": {"on_each_member's_sign": {"agree": 2, "disagree": 0}, "on_each_pair's_order": {"agree": 0, "disagree": 1}, "mean_difference": 1.21, "mean_absolute_difference_as_percent_of_the_mean_size": 35.4, "mean_absolute_difference_in_changes_between_members_as_percent_of_their_mean_size": 163.0}}}]}